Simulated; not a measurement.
{"formula": "ZnGa2Te4", "space_group": "I-4", "property": "point defect", "of": {"defect": "Nd on Zn's site"}, "method": {"name": "r²SCAN+rVV10 supercell at one k-point, searched from several starting structures in PBEsol, corrected for its size, and set against HSE06's band edges, with the 4f electrons of Nd held in the core, as many as Nd³⁺ has", "program": "VASP 6.6.1, with our DFT code for the band edges and the permittivity, and pydefect 0.10.1 for the correction", "known_error": "This sort of defect wasn't checked systematically, but donors' levels deeper than 0.1 eV were 0.4 eV from measured ones on average, and anion vacancies' 0.6 eV; any level at which the 4f shell of Nd gains or loses an electron is missing, and so is any charge that needs one; formation energies were 0.5 eV off for Schottky and Frenkel pairs, nearly all in halides, and a like calculation of neutral oxygen vacancies was 0.8 eV off."}, "notes": ["Charges from +1 to −3 were calculated, in a supercell of 56 atoms whose images lie 11.9 Å apart. There, at one mean-value k-point, away from Γ, VASP relaxed 22 defect structures with PBEsol, and then, with r²SCAN+rVV10, the best at each charge that the defect held. A relaxation stops, often at its first step in the second functional, once it is predicted to gain under 4 meV more in the first or 8 meV in the second, and that gain is counted. One that runs out of steps may have up to 50 meV left. The size correction (after Kumagai and Oba) uses a static permittivity of 11.4 to 11.9 by axis.", "The 4f electrons of Nd are held in the core, so any band edge, level or trapping that they would bring is left out.", "The remaining notes are on the crystal's structure and ground state.", "The gap in r²SCAN+rVV10 is typically 20 to 30% too narrow, by our tests.", "With spin–orbit coupling a gap in r²SCAN+rVV10 is usually too narrow, so it needn't be nearer the real one than the gap without."], "caution": "Some of these results are doubtful; see the notes after them.", "values": {"host_band_gap_eV": 1.8, "stable_charges": [1, 0, -1], "transition_levels": [{"charges": "+1/0", "above_valence_band_eV": 1.41, "below_conduction_band_eV": 0.39}, {"charges": "0/-1", "above_valence_band_eV": 1.79, "below_conduction_band_eV": 0.01}], "formation_energy_with_fermi_level_at_valence_band_top_eV": {"+1": 1.14, "0": 2.56, "-1": 4.35, "-2": 6.45}, "formation_energy_with_fermi_level_in_mid_gap_eV": 2.04, "growth_for_these_energies": {"favours_the_defect": "most", "chemical_potentials_from_elements_at_0_K_eV": {"Nd": -4.03, "Zn": -0.95}, "in_equilibrium_with": ["solid Ga₇Te₁₀ from the Materials Project", "solid GaTe from the Materials Project", "solid Nd₅Te₉ (structure by analogy)"]}, "unpaired_electrons_outside_4f_shells": {"+1": 0, "0": 1, "-1": 0}, "capture_of_a_carrier": {"charge_before": 0, "captures": "hole", "zero_phonon_line_eV": 1.41, "relaxation_energy_eV": 0.39, "mean_phonon_energy_meV": 13, "huang_rhys_factor": 29.5, "classical_barrier_to_nonradiative_capture_eV": 0.67, "emission_peak_if_radiative_eV": 1.02, "emission_width_at_300_K_eV": 0.34}}, "structure": {"cell": {"a": 5.971, "c": 11.811}, "sites": [["Zn", "2a", 0, 0, 0], ["Ga", "2b", 0, 0, 0.5], ["Ga", "2c", 0, 0.5, 0.25], ["Te", "8g", 0.2327, 0.2645, 0.6335]], "relaxed_in": "r²SCAN+rVV10", "starting_structure": "a calculated one from the Materials Project"}, "ground_state": {"method": "r²SCAN+rVV10", "program": "our DFT code", "energy_above_hull_meV_per_atom": 0, "magnetic_order": "none"}, "notes_on_the_results": {"notes": ["Aligned by the mean electrostatic potential, HSE06's valence-band top lies 0.21 eV below r²SCAN+rVV10's, and its conduction-band bottom 0.22 eV above r²SCAN+rVV10's, whose gap is 1.37 eV with the supercell's settings. These values leave out spin–orbit coupling, which narrows the ground state's gap by 0.27 eV. Unless it is said below, a deep level stays put while those edges move, so its depth changes by that edge's shift.", "At a charge of +1, it has 5 Te at 2.94 to 3.53 Å and 2 Ga at 3.37 to 3.43 Å, where Zn had 4 Te at 2.65 Å, and lies 1.5 Å off the site. At a charge of 0, with one unpaired electron and 57% of the atoms' spin on one Nd, one Ga and one Te, it has 2 Ga at 2.99 to 3.40 Å and 6 Te at 3.01 to 3.51 Å, where Zn had 4 Te at 2.65 Å (of which 1 Te is now 3.97 Å away), and lies 1.8 Å off the site. At a charge of −1, it has 5 Te at 2.91 to 3.47 Å and 2 Ga at 3.40 to 3.44 Å, where Zn had 4 Te at 2.65 Å (of which 1 Te is now 3.63 Å away), and lies 1.5 Å off the site, and one Ga atom has moved 0.7 Å away from the defect's site, and two Te have formed a bond of 3.25 Å.", "At a charge of 0 the defect can capture a hole from the valence-band top, which frees 1.41 eV. The atoms then move, by 7.2 amu^½ Å in mass-weighted distance, and give 0.39 eV to phonons, so the emission peaks at 1.02 eV. Of that relaxation, 0.02 eV is the correction for the cell's size, mostly for the ions' polarisation beyond it. The motion and its forces are only those within the cell. By the forces that set off that motion, the phonons' mean energy is 13 meV, and so the Huang–Rhys factor is 29. That makes the band 0.17 eV wide at half its height in the cold, and 0.34 eV at 300 K. The two states' parabolas cross 0.67 eV up, which is the classical barrier to capture without light. Any error in HSE06's gap passes into these energies. Stiff modes rule the phonons' mean energy, so the Huang–Rhys factor is a lower bound. This isn't the light of a transition within Nd's own d or f shells, which wasn't calculated. In our tests in GaN, this method's emission peaks were 0.15 to 0.9 eV too low.", "These numbers aren't settled, and are only for information. With the Fermi level at the valence-band top, the formation energy came out at 8.21 eV at a charge of −3.", "At a charge of −2, where it isn't stable, the last carriers may be the band's own, which only so small a cell holds near the defect. The level (0/−1) lies inside r²SCAN's own conduction band, and would leave the gap if it moved with that edge to HSE06's. The level (0/−1) lies so near the conduction-band bottom that the charge −1 may not be stable. Only the nearest neighbours are listed, so longer bonds may be left out."]}, "run_times": {"this_property": ["Our DFT code, r²SCAN single point, 2 runs (7 atoms): 6 s (4×4×4 k-mesh) and 13 s (200 k-points) on 4 vCPUs.", "Our DFT code, r²SCAN single point with band energies, 2 runs (7 atoms, 4×4×4 k-mesh): 8 s (bands at 27 k-points) and 18 s (bands at 62 k-points) on 4 vCPUs.", "Our DFT code, HSE06 single point with band energies (7 atoms, 75 k-points, bands at 4 k-points): 1.8 min on 16 vCPUs (AMD EPYC).", "Our DFT code, r²SCAN single point with band energies (7 atoms, 5×5×5 k-mesh, bands at 4 k-points): 9 s on 4 vCPUs (AMD EPYC).", "Our DFT code, r²SCAN DFPT Γ-point phonons, permittivity and Born charges with their ground state (7 atoms, 75 k-points, 7×7×7 k-mesh for the density and further k-points of its own for the field's response): 65 s on 16 vCPUs (AMD EPYC).", "pydefect, finite-size charge corrections, 24 runs: 2 to 3 s each on 4 vCPUs, summing to 53 s.", "Its runs, timed or not, include those on the perfect crystal, and any on an element, but not those behind its hull of competing phases."]}}